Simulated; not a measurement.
{"formula": "Y3PtAgAuIn3", "space_group": "P-6", "property": "Mössbauer parameters", "of": {"nucleus": "197Au"}, "method": {"name": "r²SCAN", "program": "dft", "known_error": "Those of linear gold(I) were 11 to 38% too small, and those of square-planar gold(III) up to 1.9 mm/s off, most of all where the measured one is near zero."}, "notes": ["Spin–orbit coupling is left out, which can move the gradients at and beside Pt, Au and In. In our tests it moved some heavy elements' by next to nothing, and Bi's in Bi₂Se₃ by over half.", "The line was fitted to shifts from −1.47 to +2.45 mm/s, so one outside that range may be further off."], "values": {"sites": {"Au": {"isomer_shift_mm_per_s": null, "quadrupole_splitting_mm_per_s": 2.72, "Vzz_1e21_V_per_m2": 25.6, "asymmetry": 0, "Vzz_axis": "along c"}}}, "structure": {"cell": {"a": 7.791, "c": 3.843}, "sites": [["Y", "3j", 0.3213, 0.0695, 0], ["Pt", "1b", 0, 0, 0.5], ["Ag", "1c", "1/3", "2/3", 0], ["Au", "1f", "2/3", "1/3", 0.5], ["In", "3k", 0.0692, 0.6661, 0.5]], "relaxed_in": "r²SCAN", "starting_structure": "a calculated one from the Open Quantum Materials Database"}, "ground_state": {"method": "r²SCAN", "program": "dft", "energy_above_hull_meV_per_atom": 0, "magnetic_order": "none"}, "notes_on_the_results": {"notes": ["The parameters are for atoms at rest. Velocities are for the γ ray of 77.3 keV. The splitting has the sign of eQVzz, for the ground level's tabulated quadrupole moment Q of +547 mb (Stone, IAEA, INDC(NDS)-0833, 2021).", "At Au the isomer shift comes out as +4.93 mm/s.", "By Löwdin's projections in the DFT code, Au's d orbitals hold 9.58 electrons, and dxy + dx²−y² − (dxz + dyz)/2 − dz² is −0.03, with z along the axis of Vzz. These counts move charge from anions to cations, so they compare only between sites with like neighbours, and to about 0.03 electron. A positive imbalance makes Vzz more positive, but uneven p orbitals, which aren't counted, often outweigh it.", "The isomer shift is against a source in Pt, from the density at the nucleus by a straight line that is fitted to the measured shifts of 12 sites. It misses those by nearly a fifth of their range, so the shift isn't given as a value."]}, "run_times": {"this_property": ["r²SCAN single point with electric field gradients (9 atoms, 2,268 k-points): 1.8 min on 4 vCPUs (Intel Xeon).", "r²SCAN single point with electric field gradients on a coarser k-mesh as a check (9 atoms, 1,088 k-points): 90 s on 4 vCPUs (Intel Xeon).", "r²SCAN single point (9 atoms, 637 k-points): 47 s on 4 vCPUs (AMD EPYC).", "Together these used 16 vCPU-minutes."]}}